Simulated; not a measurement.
{"formula": "Cs2Cu3VF12", "space_group": "Cm", "property": "relaxed structure and formation energy", "method": {"name": "r²SCAN+U (U = 3 eV on Cu and 1 eV on V)", "program": "dft", "known_error": "On oxides, oxysalts and halides of mono- and divalent Cu in our tests, each left out of the fit of its elements' energies, it missed measured formation enthalpies by 0.02 eV per atom on average. Its competing phases and elements may have used any of our builds. Put on one zero, their energies agreed within 0.13 meV per atom in nine of ten, but about one magnetic run in fifty ended in another state."}, "notes": ["A learned potential took the relaxation's first steps, and DFT finished it. No distortion of lower symmetry was looked for, except any that an order of spins or orbitals brings, so the crystal may be unstable against one.", "The hull is built from a list of measured and predicted phases of these elements, in the same method. Most of those were relaxed by a learned potential and then loosely by DFT, which in a few left the potential's cell as it was.", "The energies of the metals with a U, and of O₂, F₂ and Cl₂, each have a shift that is fitted to measured formation enthalpies.", "In our tests on fluorides of Cr and Co, the method favoured the metal's higher valence by about 0.2 eV per metal atom, which bears on the energy above the hull.", "A label such as Cs1 counts that element's sites, in the structure's order.", "The formation energy is relative to bcc Cs, Cu's fitted energy, V's fitted energy and F₂'s fitted energy.", "Our list of phases has no other structure of this formula, so none was compared.", "Its gap is called direct or indirect in the zone of the magnetic cell, which is twice as large as the crystal's primitive cell and folds its bands.", "In our tests on five chlorides and bromides, the gap in r²SCAN with a U was up to 1.5 eV too narrow. We have tested no fluoride, whose gap may be several eV too narrow.", "r²SCAN+U can choose the wrong magnetic order, or give one to a crystal that really has none.", "With a U, an order of the d orbitals can distort a crystal far more than it really does."], "caution": "Some of these results are doubtful; see the notes after them.", "structure": {"cell": {"a": 12.258, "b": 7.074, "c": 7.74, "beta": 122.16}, "sites": [["Cs", "2a", 0, 0, 0], ["Cs", "2a", 0.2275, 0, 0.6766], ["Cu", "2a", 0.6124, 0, 0.3381], ["Cu", "4b", 0.363, 0.2506, 0.3384], ["V", "2a", 0.613, 0, 0.8383], ["F", "2a", 0.2964, 0, 0.278], ["F", "2a", 0.5394, 0, 0.9962], ["F", "2a", 0.6866, 0, 0.6801], ["F", "2a", 0.9326, 0, 0.4032], ["F", "4b", 0.2268, 0.3116, 0.9949], ["F", "4b", 0.2354, 0.3049, 0.3996], ["F", "4b", 0.49, 0.1964, 0.2747], ["F", "4b", 0.4993, 0.1883, 0.6818]], "relaxed_in": "r²SCAN+U (U = 3 eV on Cu and 1 eV on V)", "before_relaxation": {"source": "a calculated one from the Alexandria database", "space_group": "R-3m", "cell": {"a": 7.131, "c": 20.295}, "sites": [["Cs", "6c", 0, 0, 0.3857], ["Cu", "9d", 0.5, 0, 0.5], ["V", "3a", 0, 0, 0], ["F", "18h", 0.1272, 0.8728, 0.9486], ["F", "18h", 0.1319, 0.8681, 0.1878]]}}, "values": {"formation_energy_eV_per_atom": -2.535, "energy_above_hull_meV_per_atom": 0, "band_gap_eV": 1.49, "gap_is_direct": false, "least_direct_gap_eV": 1.51, "density_g_per_cm3": 4.3, "volume_Å3_per_atom": 15.78, "magnetic_order": "antiferromagnetic", "kind_of_order_is_decided_in_this_method": false, "net_moment_μB_per_formula_unit": 0.0, "dimensions_of_bonding": 3, "is_polar": false, "nearest_neighbours_Å": {"V–F": 1.84, "Cu–F": 1.9, "Cs–F": 3.07}, "neighbours": {"Cs1 and Cs2": "15 F at 3.07 to 3.63 Å [3 more F at 4.23 to 4.27 Å]", "Cu1 and Cu2": "6 F (4 at 1.90 to 1.91 and 2 at 2.30 to 2.31 Å) [CuF₆ octahedron, uneven bonds, angles 86 to 94°]", "V": "6 F (4 at 1.84 and 2 at 1.87 Å) [VF₆ octahedron]", "F1, F4, F6 and F7": "2 Cu at 1.90 to 1.91 Å (135 to 137° apart) and 1 Cs at 3.07 to 3.08 Å", "F2, F3, F5 and F8": "1 V at 1.84 to 1.87 Å, 1 Cu at 2.30 to 2.31 Å (V–F–Cu 136 to 137°) and 3 Cs at 3.27 to 3.59 Å"}, "shortest_distances_of_other_pairs_Å": {"Cu–Cu": 3.53, "Cu–V": 3.85}, "lowest_mixture_of_other_formulas": [{"formula": "CuF2", "space_group": "P2_1/c", "share_of_atoms": 0.5, "formation_energy_eV_per_atom": -1.878, "structure_is_from": "the Materials Project"}, {"formula": "Cs2VF6", "space_group": "P-3m1", "share_of_atoms": 0.5, "formation_energy_eV_per_atom": -3.184, "structure_is_by_analogy": true}], "energy_above_that_mixture_meV_per_atom": -4}, "notes_on_the_results": {"notes": ["The crystal's structure is within 0.1 Å of space group R-3m.", "The crystal's relaxation began in space group R-3m with 18 atoms in the primitive cell, and didn't keep that symmetry.", "Through its 6 F, each Cu shares corners with 4 Cu (Cu–F–Cu 135 to 137°) and 2 V. Through its 6 F, V shares corners with 6 Cu. That count leaves out Cs.", "The magnetic order is undecided, since the lowest states are too close to rank with confidence.", "Occupations of the d shells' natural orbitals, out of 1 for each spin, with U = 3 eV on Cu and 1 eV on V: Cu1, majority 1.00 × 2, 0.99 × 3 and minority 1.00 × 2, 0.99 × 2, 0.21; Cu2, majority 1.00 × 2, 0.99 × 3 and minority 1.00 × 2, 0.99, 0.98, 0.21; V, majority 0.98, 0.30, 0.29, 0.19, 0.18 and minority 0.27, 0.26, 0.16 × 2, 0.12.", "The electrons with a U may settle in several states, and this is the lowest that a search found in this cell. The orbitals with a U have less symmetry than the starting structure, and the atoms were free to follow."]}, "run_times": {"relaxation_and_ground_state": ["The learned potential PET-OMat, first guess at the structure, which DFT may not use (18 atoms): 10 s on 4 vCPUs (AMD EPYC).", "r²SCAN+U single point (18 atoms, 50 k-points, spin-polarised): 78 s on 4 vCPUs (Intel Xeon).", "r²SCAN+U search for the lowest filling of the orbitals, 3 runs (spin-polarised, light settings): from 37 s (36 atoms, 4 k-points) to 9.9 min (18 atoms, 2×2×2 k-mesh) on 4 vCPUs (Intel Xeon), summing to 15 min.", "r²SCAN+U single point, 17 runs (18 atoms): from 12 s (24 k-points, light settings) to 98 s (50 k-points, spin-polarised) on 4 vCPUs (Intel Xeon), summing to 11 min.", "r²SCAN+U single point, 13 runs (spin-polarised): from 12 s (36 atoms, 15 k-points, light settings) to 2.7 min (36 atoms, 72 k-points) on 16 vCPUs (Intel Xeon), summing to 7.2 min.", "r²SCAN+U relaxation, 6 runs (spin-polarised): from 30 s (18 atoms, 50 k-points, 6 steps) to 66 s (36 atoms, 18 k-points, 5 steps) on 16 vCPUs (Intel Xeon), summing to 4.0 min.", "r²SCAN+U single point with band energies, 2 runs (36 atoms, 72 k-points, spin-polarised): 2.0 min (bands at 14 k-points) and 2.7 min (bands at 88 k-points) on 16 vCPUs (Intel Xeon).", "Together these used 6.1 vCPU-hours."]}}